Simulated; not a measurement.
{"formula": "Ca3Cu4Sn4", "space_group": "C2/m", "property": "electric field gradients and quadrupole couplings", "method": {"name": "r²SCAN", "program": "dft", "known_error": "In our tests on 74 crystals, 83 quadrupole couplings of various elements lay typically 10% from the measured ones, and within 25% four times in five, though small ones can be far off."}, "notes": ["The gradients are for atoms at rest. Vzz is the tensor's principal value of largest size. A coupling is the size of eQVzz/h, for the isotope's tabulated quadrupole moment Q (Stone, IAEA, INDC(NDS)-0833, 2021). A site's number counts its element's sites in the structure's order.", "Spin–orbit coupling is left out, which can move the gradients at and beside Sn. In our tests it moved some heavy elements' by next to nothing, and Bi's in Bi₂Se₃ by over half."], "caution": "Some of these results are doubtful; see the notes after them.", "values": {"sites": {"Ca1": {"Vzz_1e21_V_per_m2": -0.37, "asymmetry": 0.6, "isotope": "43Ca", "quadrupole_coupling_size_MHz": 0.361, "highest_NQR_line_MHz": 0.074}, "Ca2": {"Vzz_1e21_V_per_m2": 1.14, "asymmetry": 0.34, "isotope": "43Ca", "quadrupole_coupling_size_MHz": 1.12, "highest_NQR_line_MHz": 0.238}, "Cu1": {"Vzz_1e21_V_per_m2": -1.65, "asymmetry": 0.53, "Vzz_axis": "along b", "isotope": "63Cu", "quadrupole_coupling_size_MHz": 8.8, "highest_NQR_line_MHz": 4.6}, "Cu2": {"Vzz_1e21_V_per_m2": 5.16, "asymmetry": 0.34, "Vzz_axis": "along b", "isotope": "63Cu", "quadrupole_coupling_size_MHz": 27.4, "highest_NQR_line_MHz": 14.0}, "Sn1": {"Vzz_1e21_V_per_m2": -7.97, "asymmetry": 0.69}, "Sn2": {"Vzz_1e21_V_per_m2": -13.5, "asymmetry": 0.16}}}, "structure": {"cell": {"a": 25.913, "b": 4.262, "c": 4.548, "beta": 96.59}, "sites": [["Ca", "2a", 0, 0, 0], ["Ca", "4i", 0.1529, 0, 0.6375], ["Cu", "4i", 0.2515, 0, 0.3265], ["Cu", "4i", 0.4014, 0, 0.9333], ["Sn", "4i", 0.3017, 0, 0.8517], ["Sn", "4i", 0.4447, 0, 0.4629]], "relaxed_in": "r²SCAN", "starting_structure": "a calculated one from the Alexandria database"}, "ground_state": {"method": "r²SCAN", "program": "dft", "energy_above_hull_meV_per_atom": 46, "magnetic_order": "none"}, "notes_on_the_results": {"notes": ["By Löwdin's projections, Cu1's d orbitals hold 9.75 electrons, and dxy + dx²−y² − (dxz + dyz)/2 − dz² is 0.00, with z along the axis of Vzz; Cu2's d orbitals hold 9.77 electrons, and dxy + dx²−y² − (dxz + dyz)/2 − dz² is −0.06, with z along the axis of Vzz. These counts move charge from anions to cations, so they compare only between sites with like neighbours, and to about 0.03 electron. A positive imbalance makes Vzz more positive, but uneven p orbitals, which aren't counted, often outweigh it.", "At Ca1, Ca2, Sn1 and Sn2, a coarser mesh of k-points may change the gradient by up to a quarter, or by 0.04 × 10²¹ V/m² where it is small.", "The remaining notes are on the crystal's structure and ground state.", "Another structure of this formula, one from Alexandria in space group Immm, lies 7 meV per atom below the crystal."]}, "run_times": {"this_property": ["r²SCAN single point with electric field gradients, 2 runs (11 atoms): 27 s (392 k-points) and 52 s (800 k-points) on 16 vCPUs (Intel Xeon).", "r²SCAN single point (11 atoms, 400 k-points): 28 s on 16 vCPUs (Intel Xeon).", "Together these used 29 vCPU-minutes."]}}